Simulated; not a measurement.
{"formula": "Cr8P5", "space_group": "Amm2", "property": "Bader charges", "method": {"name": "r²SCAN, with Bader's analysis of the density", "program": "our DFT code", "known_error": "In our tests on over 100 crystals, our DFT code's and VASP's mean charges of an element differed by 0.01 e in the median, and by about 0.3 e at most, in perchlorates, where our DFT code's match a calculation with all the electrons."}, "notes": ["Sites are numbered by element in the order of the structure's list, and are given only where an element's atoms differ by 0.05 e or more.", "A Bader charge is not an oxidation state: in a salt it's usually smaller, and in an alloy it also counts how the atoms share the space.", "Our own script averages the atoms' charges, and gives any maximum of the density on a bond between two like atoms of a non-metal or metalloid to those atoms.", "Electrons between the atoms, as in an electride, count as an atom's unless the density has a maximum there.", "The remaining notes are on the crystal's structure and ground state.", "r²SCAN puts the magnetic metals Cr, Fe and Co too low in energy beside many of their compounds, so one that has been made can seem unstable, most of all where that element is among its competing phases.", "r²SCAN can give a metal moments that are too large, or that the real one lacks, and can choose the wrong order.", "r²SCAN's large moments on Cr made several metals' volumes over 5% too large in our tests."], "values": {"mean_charges_e": {"Cr": 0.84, "P": -1.34}, "charges_of_unlike_sites_e": {"Cr1": 0.7, "Cr2": 0.92, "Cr3": 0.83, "Cr4": 0.88, "Cr5": 0.84, "P1": -1.41, "P2": -1.31, "P3": -1.34}, "mean_basin_volumes_Å3": {"Cr": 10.8, "P": 18.1}}, "structure": {"cell": {"a": 3.422, "b": 16.615, "c": 6.235}, "sites": [["Cr", "2a", 0, 0, 0], ["Cr", "2b", 0.5, 0, 0.3718], ["Cr", "4d", 0, 0.1071, 0.6518], ["Cr", "4d", 0, 0.2343, 0.3594], ["Cr", "4e", 0.5, 0.1365, 1.0043], ["P", "2b", 0.5, 0, 0.7487], ["P", "4d", 0, 0.0963, 0.2712], ["P", "4e", 0.5, 0.2109, 0.6351]], "relaxed_in": "r²SCAN", "starting_structure": "a guess, made by putting other elements into another crystal's structure, and relaxing or resizing it with learned potentials"}, "ground_state": {"method": "r²SCAN", "program": "our DFT code", "energy_above_hull_meV_per_atom": 20, "magnetic_order": "antiferromagnetic"}, "run_times": {"this_property": ["Our DFT code, r²SCAN single point with Bader charges (26 atoms, 264 k-points, spin-polarised): 3.9 min on 16 vCPUs (AMD EPYC)."]}}